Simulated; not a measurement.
{"formula": "Ba5Bi2O2", "space_group": "P4/mmm", "property": "quasiparticle band gap", "method": {"name": "G₀W₀ from r²SCAN, without phonons or spin–orbit coupling", "program": "dft", "known_error": "In our tests on nine simple compounds of Tl, Pb or Bi, G₀W₀ from r²SCAN was 0.7 eV too wide on average without spin–orbit coupling."}, "notes": ["Spin–orbit coupling on Bi can narrow the gap by tenths of an eV or more where its p or d states form a band edge, above all a degenerate one.", "The DFT code gives the quasiparticle levels, and our own scripts extrapolate them in plane waves and k-points and interpolate them onto a denser mesh of k-points."], "values": {"band_gap_eV": 1.07, "gap_type": "direct", "valence_top_at": "Γ", "conduction_bottom_at": "Γ", "least_direct_gap_eV": 1.07, "numerical_error_eV": 0.06, "quasiparticle_weight_at_valence_top": 0.76, "quasiparticle_weight_at_conduction_bottom": 0.77, "gap_between_the_same_states_in_r²SCAN_eV": 0.51, "gap_between_the_same_states_with_bare_exchange_eV": 5.0, "band_gap_with_spin_orbit_eV": null}, "structure": {"cell": {"a": 5.361, "c": 10.604}, "sites": [["Ba", "1a", 0, 0, 0], ["Ba", "4i", 0, 0.5, 0.28], ["Bi", "1c", 0.5, 0.5, 0], ["Bi", "1d", 0.5, 0.5, 0.5], ["O", "2g", 0, 0, 0.2409]], "relaxed_in": "r²SCAN+rVV10", "starting_structure": "a calculated one from the Alexandria database"}, "ground_state": {"method": "r²SCAN+rVV10", "program": "dft", "energy_above_hull_meV_per_atom": 42, "band_gap_eV": 0.48, "band_gap_with_spin_orbit_eV": 0.0, "magnetic_order": "none"}, "notes_on_the_results": {"notes": ["G₀W₀ starts from r²SCAN without rVV10, whose gap on this structure is 0.51 eV.", "On 64 k-points, with the screening and the empty bands cut off at 100 eV, G₀W₀'s gap is an unconverged 0.94 eV. Extrapolating the mesh, from 32 and 64 points, changes that by +0.04 eV. Extrapolating the basis, by runs with harder PAW files and cutoffs of up to 260 eV on a coarser mesh, and by a remainder that is fitted to higher cutoffs in small cells, changes it by +0.10 eV. The numerical error is about ±0.06 eV, mostly from the basis.", "The gap with spin–orbit coupling isn't given as a value. The coupling leaves r²SCAN with little or no gap. Adding its shifts all the same would leave 0.58 eV, which may be far out."]}, "run_times": {"this_property": ["G₀W₀@r²SCAN quasiparticle energies with their ground state, 4 runs (9 atoms): from 17 s (2 k-points, 738 bands, 100 eV screening cutoff) to 73 s (2 k-points, 1,521 bands, 165 eV screening cutoff) on 4 vCPUs (AMD EPYC), summing to 2.8 min.", "G₀W₀@r²SCAN quasiparticle energies with their ground state, 3 runs (9 atoms): from 23 s (32 k-points, 738 bands, 100 eV screening cutoff) to 44 s (2 k-points, 2,956 bands, 260 eV screening cutoff) on 16 vCPUs (AMD EPYC), summing to 94 s.", "r²SCAN+rVV10 single point with band energies (9 atoms, 64 k-points, bands at 8 k-points): 11 s on 4 vCPUs (AMD EPYC).", "r²SCAN single point, 2 runs (9 atoms): 7 s (128 k-points) and 10 s (36 k-points) on 4 vCPUs.", "r²SCAN single point with band energies, 2 runs (9 atoms, 64 k-points): 7 s (bands at 3 k-points) and 16 s (bands at 63 k-points) on 4 vCPUs.", "r²SCAN+SOC single point with band energies (9 atoms, 75 k-points, with a search for the band edges over many further k-points): 7 s on 16 vCPUs (AMD EPYC).", "Together these used 41 vCPU-minutes."]}}